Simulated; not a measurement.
{"formula": "LaPt2Si", "space_group": "Cmcm", "property": "plasma frequency and Fermi velocity", "method": {"name": "r²SCAN", "program": "The DFT code and BoltzTraP2 26.3.1", "known_error": "In our tests on 28 metals, its plasma frequencies missed the measured ones by 13% in the median and were mostly too high, most of all in the magnets Fe and FeSn, at 1.7 and 2.6 times the measured."}, "notes": ["BoltzTraP2 interpolated the bands from 585 irreducible k-points. The sums over the Fermi surface are at 300 K, without spin–orbit coupling. The plasma frequency is Drude's, unscreened. All electrons are taken to have one mean free path λ, which isn't calculated. Correlations that make electrons heavier are left out."], "values": {"plasma_frequency_eV": 4.34, "rms_fermi_velocity_1e5_m_per_s": 5.01, "resistivity_times_mean_free_path_1e-16_ohm_m2": 13.8, "lowest_plasma_frequency_eV": 4.18, "highest_plasma_frequency_eV": 4.57, "resistivity_times_mean_free_path_along_best_axis_1e-16_ohm_m2": 12.6, "resistivity_times_mean_free_path_along_worst_axis_1e-16_ohm_m2": 14.9}, "structure": {"cell": {"a": 4.158, "b": 18.341, "c": 4.195}, "sites": [["La", "4c", 0, 0.1016, 0.25], ["Pt", "4c", 0, 0.4502, 0.25], ["Pt", "4c", 0, 0.7518, 0.25], ["Si", "4c", 0, 0.3201, 0.25]], "relaxed_in": "r²SCAN", "starting_structure": "a calculated one from the Open Quantum Materials Database"}, "ground_state": {"method": "r²SCAN", "program": "dft", "energy_above_hull_meV_per_atom": 0, "magnetic_order": "none"}, "notes_on_the_results": {"notes": ["The plasma frequency is 4.57 eV along c, 4.27 along a and 4.18 along b, with a root mean square of 4.34. On their own k-mesh, these sums have 0.58 states per eV and atom at the Fermi level.", "The resistivity times λ is 12.6 × 10⁻¹⁶ Ω m² along c, 14.0 along a and 14.9 along b, with a harmonic mean of 13.8."]}, "run_times": {"this_property": ["r²SCAN single point with band energies (8 atoms, 320 k-points, bands at 108 k-points): 21 s on 4 vCPUs (AMD EPYC).", "r²SCAN single point with band energies, 4 runs (8 atoms, 320 k-points): from 9 s (bands at 238 k-points) to 18 s (bands at 320 k-points) on 16 vCPUs (AMD EPYC), summing to 59 s.", "BoltzTraP2, band interpolation and Boltzmann transport, 3 runs (8 atoms, 7 bands): from 6 s (108 irreducible k-points) to 9 s (585 irreducible k-points) on 4 vCPUs (AMD EPYC), summing to 22 s.", "Together these used 19 vCPU-minutes."]}}